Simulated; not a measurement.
{"formula": "LaIn2Ge", "space_group": "P4/mmm", "property": "optical response and colour of a metal", "method": {"name": "r²SCAN", "program": "dft", "known_error": "In our tests on 21 metals, its reflectance near 633 nm missed the measured one by 4 percentage points in the median, but by 19 to 28 in copper, TiN and AuAl₂, and in an earlier test by 38 in VN."}, "notes": ["The spectrum is that of independent particles, without local fields or spin–orbit coupling. The free electrons' damping isn't calculated, but taken as 0.1 eV. The transitions between bands are smeared by 0.1 eV, and their lifetimes, which would smooth peaks and dips, are left out.", "A reflectance is a flat surface's at normal incidence, and the colour is that of its mirror reflection in daylight. They and ε are means over polarisations. The film is free-standing and has that mean ε, and the sunlight is AM1.5G. The sphere is far smaller than the wavelength, and a value for a range is a mean over photon energy.", "r²SCAN misplaces the f levels of La, so the transitions from or to them are unreliable.", "The lowest plasmon is taken as the first energy at which ε₁ rises through zero with an ε₂ under 2, or under 5 if that zero is sharp. The strongest peak of energy loss can lie far higher. Over 8 eV ε₁ often grazes zero, so the plasmon can be many eV wide, and another zero could have counted. Its energy hasn't been tested against measurement."], "values": {"unscreened_plasma_energy_of_free_electrons_eV": 6.16, "least_unscreened_plasma_energy_over_polarisations_eV": 6.07, "polarisation_of_plasmon_and_onset": "none, as they are those of the mean ε", "lowest_plasmon_eV": 12.88, "interband_onset_eV": null, "reflectance_percent": {"450 nm": 67, "550 nm": 70, "633 nm": 73, "650 nm": 72}, "permittivity_at_633_nm": {"ε1": -17, "ε2": 22}, "interband_ε2": {"0.5 eV": 86, "0.75 eV": 66, "1 eV": 36, "1.25 eV": 28, "1.5 eV": 27, "2 eV": 20, "3 eV": 9.0, "5 eV": 6.8}, "plasmonic_quality_−ε1/ε2_at_633_nm": 0.79, "colour_CIELAB": {"L*": 87, "a*": 1, "b*": 3, "C*": 4}, "sunlight_absorbed_by_an_opaque_piece_percent": 27, "daylight_through_a_10_nm_film_percent": 22, "width_of_hyperbolic_range_eV": 0.0, "absorption_of_a_small_sphere_in_water_um2_per_um3": {"400 to 700 nm": 16, "700 to 1350 nm": 3.5}, "mean_interband_ε2_from_800_to_2500_nm": 45}, "structure": {"cell": {"a": 4.504, "c": 4.995}, "sites": [["La", "1a", 0, 0, 0], ["In", "2e", 0, 0.5, 0.5], ["Ge", "1c", 0.5, 0.5, 0]], "relaxed_in": "r²SCAN", "starting_structure": "a calculated one from the Alexandria database"}, "ground_state": {"method": "r²SCAN", "program": "dft", "energy_above_hull_meV_per_atom": 51, "magnetic_order": "none"}, "notes_on_the_results": {"notes": ["The free electrons' plasma energy is 6.16 eV (6.2 across c and 6.1 along c). With the transitions between bands, the lowest plasmon lies at 12.88 eV, where the mean ε₁ rises through zero and ε₂, with the free electrons' part, is 0.27.", "The mean ε₂ of the transitions between bands is already over 1 at 0.3 eV, the lowest energy that is looked at, so no onset is given. A clear window, in which it stays under 1 just above the plasmon, is looked for only where the plasmon lies under 5 eV.", "The absorption of a small sphere of it in water has no strong, clear peak between 0.5 and 5 eV, but rises to 77 μm² per μm³ by 5 eV. The sphere's plasmon needs ε₁ near −3.5 and a small ε₂.", "The remaining notes are on the crystal's structure and ground state.", "Another structure of this formula, one built by analogy with a form of LaIn₂Pb, in space group P4mm, lies 42 meV per atom below the crystal."]}, "run_times": {"this_property": ["r²SCAN single point with independent-particle optics (4 atoms, 588 k-points, 294-point k-mesh for the optics, 67 bands, k·p interpolation between the k-points): 26 s on 4 vCPUs (AMD EPYC)."]}}